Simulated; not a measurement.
{"formula": "Ti6Fe5", "space_group": "Immm", "property": "relaxed structure and formation energy", "method": {"name": "r²SCAN", "program": "dft", "known_error": "On alloys and other crystals with few anions or none in our tests, it missed measured formation enthalpies by 0.05 eV per atom and volumes by 1.5% on average. Its competing phases and elements may have used any of our builds. Put on one zero, their energies agreed within 0.13 meV per atom in nine of ten, but about one magnetic run in fifty ended in another state."}, "notes": ["A learned potential took the relaxation's first steps, and DFT finished it. No distortion of lower symmetry was looked for, except any that an order of spins or orbitals brings, so the crystal may be unstable against one.", "The hull is built from a list of measured and predicted phases of these elements, in the same method. Most of those were relaxed by a learned potential and then loosely by DFT, which in a few left the potential's cell as it was.", "In our tests the cohesive energies of 22 transition metals missed by 0.4 eV per atom on average, and a compound carries its elements' errors in proportion.", "The states at the Fermi level are averaged over about 0.1 eV.", "A label such as Ti1 counts that element's sites, in the structure's order.", "The formation energy is relative to ω-Ti (lower in r²SCAN than its usual form) and ferromagnetic bcc Fe.", "Our list of phases has no other structure of this formula, so none was compared.", "r²SCAN puts the magnetic metals Cr, Fe and Co too low in energy beside many of their compounds, so one that has been made can seem unstable, most of all where that element is among its competing phases. In our tests, the formation energies of CoSb, Co₂P, Zr₂Co, HfCo₂, FeGe, FeSi and Cr₃Si lay about 0.1 to 0.2 eV per atom above measured ones, but those of Pt's alloys with Cr or Fe (CrPt₃, FePt, FePt₃ and Fe₃Pt) lay about as far below."], "values": {"formation_energy_eV_per_atom": -0.098, "energy_above_hull_meV_per_atom": 109, "cohesive_energy_eV_per_atom": 4.77, "band_gap_eV": 0.0, "states_at_fermi_level_per_eV_per_atom": 0.4, "unenhanced_sommerfeld_coefficient_mJ_per_K2_per_mol_of_atoms": 0.94, "density_g_per_cm3": 6.32, "volume_Å3_per_atom": 13.53, "magnetic_order": "none", "dimensions_of_bonding": 3, "is_polar": false, "nearest_neighbours_Å": {"Ti–Fe": 2.51}, "neighbours": {"Ti1": "6 Fe (2 at 2.53, 2 at 2.55 and 2 at 2.56 Å) and 6 Ti (1 at 2.82, 4 at 2.90 and 1 at 2.99 Å)", "Ti2": "7 Fe at 2.51 to 2.56 Å and 6 Ti at 2.84 to 2.98 Å", "Fe1": "8 Ti (4 at 2.51 and 4 at 2.55 Å) and 4 Fe at 2.91 Å [distorted cuboctahedron]", "Fe2": "8 Ti (2 at 2.53, 4 at 2.54 and 2 at 2.56 Å) and 6 Fe (2 at 2.89, 2 at 2.90 and 2 at 2.91 Å)", "Fe3": "8 Ti (4 at 2.51, 2 at 2.52 and 2 at 2.56 Å) and 4 Fe (2 at 2.89 and 2 at 2.90 Å) [distorted anticuboctahedron]"}, "lowest_mixture_of_other_formulas": [{"formula": "TiFe", "space_group": "Pm-3m", "share_of_atoms": 0.909, "formation_energy_eV_per_atom": -0.228, "structure_is_from": "the Materials Project"}, {"formula": "Ti", "share_of_atoms": 0.091}], "energy_above_that_mixture_meV_per_atom": 109}, "structure": {"cell": {"a": 4.135, "b": 5.801, "c": 12.41}, "sites": [["Ti", "4g", 0, 0.2574, 0], ["Ti", "8l", 0, 0.2446, 0.3364], ["Fe", "2b", 0, 0.5, 0.5], ["Fe", "4i", 0, 0, 0.1648], ["Fe", "4j", 0.5, 0, 0.3275]], "relaxed_in": "r²SCAN", "before_relaxation": {"source": "a calculated one from the Alexandria database", "space_group": "Immm", "cell": {"a": 4.155, "b": 5.829, "c": 12.488}, "sites": [["Ti", "4g", 0, 0.2574, 0], ["Ti", "8l", 0, 0.2447, 0.3365], ["Fe", "2b", 0, 0.5, 0.5], ["Fe", "4i", 0, 0, 0.1645], ["Fe", "4j", 0.5, 0, 0.3275]]}}, "notes_on_the_results": {"notes": ["No lower state came from starting with parallel or opposed spins."]}, "run_times": {"relaxation_and_ground_state": ["The learned potential PET-OMat, first guess at the structure, which DFT may not use (11 atoms): 7 s on 4 vCPUs (Intel Xeon).", "r²SCAN single point, 14 runs (11 atoms): from 15 s (240 k-points, light settings) to 72 s (240 k-points, spin-polarised, light settings) on 4 vCPUs (Intel Xeon), summing to 9.8 min.", "r²SCAN single point, 3 runs (22 atoms, 120 k-points, spin-polarised, light settings): 19 to 42 s each on 16 vCPUs, summing to 1.7 min.", "r²SCAN relaxation, 3 runs (11 atoms): from 10 s (243 k-points, 4 steps) to 82 s (240 k-points, spin-polarised, 10 steps) on 16 vCPUs (Intel Xeon), summing to 2.5 min.", "r²SCAN single point (11 atoms, 192 k-points, spin-polarised, light settings): 92 s on 4 vCPUs (Intel Xeon).", "r²SCAN single point with band energies (11 atoms, 320 k-points, bands at 249 k-points): 14 s on 16 vCPUs (Intel Xeon).", "Together these used 1.9 vCPU-hours."]}}